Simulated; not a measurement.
{"formula": "CaMnRuAs2", "space_group": "I-4m2", "property": "altermagnetism and spin splitting", "method": {"name": "r²SCAN", "program": "dft", "known_error": "Its classing of a given order agreed with a second analysis for all 137 antiferromagnets in our tests, so it is as sure as the calculated order and structure."}, "notes": ["In the calculated order, spins are opposed in half of the Mn–Mn pairs at 3.97 Å and in all at 5.62 Å. The real crystal's pattern can be another.", "The remaining notes are on the crystal's structure and ground state.", "r²SCAN can give a metal moments that are too large, or that the real one lacks, and can choose the wrong order."], "caution": "The crystal's structure or ground state is in some doubt; see the notes after the results.", "values": {"is_altermagnet": false, "largest_spin_moment_within_a_sphere_μB": 3.43}, "structure": {"cell": {"a": 3.974, "c": 11.78}, "sites": [["Ca", "2a", 0, 0, 0], ["Mn", "2c", 0, 0.5, 0.25], ["Ru", "2d", 0, 0.5, 0.75], ["As", "4e", 0, 0, 0.3734]], "relaxed_in": "r²SCAN", "starting_structure": "a calculated one from the Alexandria database"}, "ground_state": {"method": "r²SCAN", "program": "dft", "energy_above_hull_meV_per_atom": 128, "magnetic_order": "antiferromagnetic"}, "notes_on_the_results": {"notes": ["It isn't an altermagnet, since a translation takes one spin's atoms to the other's, which makes the two spins' bands the same at every k-point. None of the orders that were searched is one.", "The remaining notes are on the crystal's structure and ground state.", "In its magnetic order, a distortion strains the crystal by up to 0.3% and shifts atoms by up to 0.02 Å, which is averaged out in the structure that is given."]}}